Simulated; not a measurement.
{"formula": "LaCuHf2N4", "space_group": "Cmcm", "property": "point defect", "of": {"defect": "Ho on La's site"}, "method": {"name": "HSE06 supercell at one k-point, with the atoms held where r²SCAN left them after a search in PBEsol, and corrected for its size, with the 4f electrons of Ho held in the core, as many as Ho³⁺ has", "program": "VASP 6.6.1, with our DFT code for the band gap and the permittivities, and pydefect 0.10.1 for the correction", "known_error": "This sort of defect wasn't checked systematically, but donors' levels deeper than 0.1 eV were 0.3 eV from measured ones on average, and anion vacancies' 0.5 eV; any level at which the 4f shell of Ho gains or loses an electron is missing, and so is any charge that needs one."}, "notes": ["Charges from +2 to −2 were calculated, in a supercell of 80 atoms whose images lie 9.9 Å apart. There, at one mean-value k-point, away from Γ, VASP relaxed 17 defect structures with PBEsol, and then, with r²SCAN, the best at each charge that the defect held. A relaxation stops, often at its first step in the second functional, once it is predicted to gain under 4 meV more in the first or 8 meV in the second, and that gain is counted. One that runs out of steps may have up to 50 meV left. The size correction (after Kumagai and Oba) uses a static permittivity of 37 to 90 by axis, from our DFT code's perturbation theory with r²SCAN. That functional gives this crystal a direct gap of only 0.50 eV, so the permittivity is a rough one, from a coarse k-mesh that avoids the points of high symmetry.", "VASP then ran HSE06 on one of the defect's structures and on the perfect cell, with the atoms held. Those are the states that were stable in r²SCAN or might become so, and the hybrid hasn't tested any other charge. The valence-band top is the perfect cell's highest level, moved by r²SCAN's step from its k-point to the true top, and the gap of 1.0 eV is HSE06's by our DFT code. These values leave out spin–orbit coupling, which hardly changes the ground state's gap.", "The 4f electrons of Ho are held in the core, so any band edge, level or trapping that they would bring is left out.", "An electron that might trap itself beside it wasn't sought. Only the nearest neighbours are listed, so longer bonds may be left out."], "caution": "The crystal's structure or ground state is in some doubt; see the notes after the results.", "values": {"host_band_gap_eV": 1.01, "stable_charges": [0], "transition_levels": []}, "structure": {"cell": {"a": 3.302, "b": 10.955, "c": 11.208}, "sites": [["La", "4c", 0, 0.1028, 0.25], ["Cu", "4c", 0, 0.8375, 0.25], ["Hf", "8f", 0, 0.3657, 0.0556], ["N", "4a", 0, 0, 0], ["N", "4c", 0, 0.4417, 0.25], ["N", "8f", 0, 0.2634, 0.6051]], "relaxed_in": "r²SCAN", "starting_structure": "a calculated one from the Alexandria database"}, "ground_state": {"method": "r²SCAN", "program": "our DFT code", "energy_above_hull_meV_per_atom": 38, "magnetic_order": "none"}, "notes_on_the_results": {"notes": ["The defect is neutral at every Fermi level, with no level found in the gap. No positive state was found to be stable in the gap. No negative state was found to be stable in the gap.", "Counting from the valence-band top, the study from r²SCAN's energies, in the same gap, has no level in the gap.", "At a charge of 0, it has 5 N at 2.28 to 2.56 Å and 1 Cu at 2.83 Å, where La had 6 N at 2.42 to 2.74 Å and 1 Cu at 2.91 Å (of which 2 N are now 3.02 Å away), and lies 0.4 Å off the site.", "The remaining notes are on the crystal's structure and ground state.", "In r²SCAN, a gap as narrow as this crystal's is often half the real one, or less."]}, "run_times": {"this_property": ["Our DFT code, r²SCAN single point (16 atoms, 48 k-points): 12 s on 4 vCPUs (AMD EPYC).", "Our DFT code, HSE06 single point with band energies (16 atoms, 96 k-points, bands at 2 k-points): 3.9 min on 16 vCPUs (AMD EPYC).", "Our DFT code, r²SCAN single point with band energies (16 atoms, 96 k-points, bands at 4 k-points): 17 s on 4 vCPUs (AMD EPYC).", "Our DFT code, r²SCAN DFPT permittivity and Born charges with their ground state (16 atoms, 40 k-points): 3.6 min on 16 vCPUs (AMD EPYC).", "Our DFT code, r²SCAN DFPT Γ-point phonons with their ground state (16 atoms, 40 k-points): 23 min on 16 vCPUs (AMD EPYC).", "pydefect, finite-size charge corrections, 19 runs: 2 to 4 s each on 4 vCPUs (Intel Xeon), summing to 48 s.", "Its runs, timed or not, include those on the perfect crystal, and the semilocal search for the defect's structures."]}}